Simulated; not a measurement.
{"formula": "Mn2CoSi", "space_group": "I4/mmm", "property": "orbital make-up of the electronic states", "method": {"name": "r²SCAN, with Löwdin's projections of the states", "program": "our DFT code", "known_error": "In our tests on 61 crystals, our DFT code and VASP agreed within 0.05 eV on a centre and 1 point on a share nine times in ten, but another choice of orbitals often changes a share by 10 to 60% of itself, and typically moves a centre by 0.1 eV, or by 0.3 for an early metal's d and 0.7 for a metal's p."}, "notes": ["Our DFT code projects the states on free atoms' orbitals, made orthogonal by Löwdin's method, and our own script averages over energy, so counts and shares are approximate.", "A shell's centre is the mean energy of the middle 80% of its filled states, over all its element's atoms, and its marks are the means around their 10% and 90% points. Its count includes its share of the bonds, so a formally empty shell has one too.", "Energies are from the Fermi level, and states are counted down to −12 eV, or −17 for Si 3p. A shell may have gaps between its marks, so its centre is a mean and needn't be a level. Weight in a distant band can pull a mark far out, and the centre too.", "Densities of states are of both spins, and are converged to about 5%, except beside narrow peaks and in dips. Those at the Fermi level are averaged over about 0.1 eV, so beside a steep edge they take in its tail.", "The rest of the states lies in shells that aren't named, such as most elements' outer s, or in no orbital, as between the atoms. Most metals' empty p shells aren't projected on, so their neighbours' counts and shares take in part of that weight.", "The remaining notes are on the crystal's structure and ground state.", "r²SCAN puts the magnetic metals Cr, Fe and Co too low in energy beside many of their compounds, so one that has been made can seem unstable, most of all where that element is among its competing phases.", "r²SCAN can give a metal moments that are too large, or that the real one lacks, and can choose the wrong order.", "r²SCAN's large moments on Mn made several metals' volumes over 5% too large in our tests."], "values": {"filled_shells": {"Mn 3d": {"electrons_per_atom": 5.8, "centre_eV": -2.79, "lower_mark_eV": -5.0, "upper_mark_eV": -0.9}, "Co 3d": {"electrons_per_atom": 7.9, "centre_eV": -2.73, "lower_mark_eV": -5.0, "upper_mark_eV": -1.4}, "Si 3p": {"electrons_per_atom": 3.2, "centre_eV": -4.85, "lower_mark_eV": -7.1, "upper_mark_eV": -1.8}}, "states_at_the_fermi_level_per_eV_per_atom": 0.31, "mean_states_per_eV_per_atom_in_ranges_from_the_fermi_level": {"−1.5 to 0 eV": 0.62, "−0.3 to 0 eV": 0.31, "0 to 0.3 eV": 0.33, "0 to 1.5 eV": 0.78}, "shares_at_the_fermi_level_percent": {"Mn 3d": 71, "Co 3d": 10, "Si 3p": 10, "the rest": 9}, "states_at_the_fermi_level_per_eV_per_atom_of_its_element": {"Mn 3d": 0.44, "Co 3d": 0.12, "Si 3p": 0.12}}, "structure": {"cell": {"a": 3.95, "c": 11.72}, "sites": [["Mn", "4c", 0, 0.5, 0], ["Mn", "4e", 0, 0, 0.1283], ["Co", "4d", 0, 0.5, 0.25], ["Si", "4e", 0, 0, 0.3657]], "relaxed_in": "r²SCAN", "starting_structure": "a calculated one from the Alexandria database"}, "ground_state": {"method": "r²SCAN", "program": "our DFT code", "energy_above_hull_meV_per_atom": 52, "magnetic_order": "ferrimagnetic"}, "notes_on_the_results": {"notes": ["Within 1.5 eV of the Fermi level the density of states, per eV and atom and averaged over about 0.1 eV, is highest (1.41) at the upper end of that range. Within 1.5 eV of the Fermi level it is lowest (0.30) at −0.10 eV."]}, "run_times": {"this_property": ["Our DFT code, r²SCAN single point with density of states (8 atoms, 10×10×10 k-mesh, 18×18×18 k-mesh for the density of states, spin-polarised): 34 s on 16 vCPUs (AMD EPYC)."]}}